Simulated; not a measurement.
{"formula": "Ag2Au3", "space_group": "C2/m", "property": "plasma frequency and Fermi velocity", "method": {"name": "r²SCAN", "program": "Our DFT code and BoltzTraP2 26.3.1", "known_error": "In our tests on 28 metals, its plasma frequencies missed the measured ones by 13% in the median and were mostly too high, most of all in the magnets Fe and FeSn, at 1.7 and 2.6 times the measured."}, "notes": ["The sums over the Fermi surface are at 300 K, without spin–orbit coupling. The plasma frequency is Drude's, unscreened. All electrons are taken to have one mean free path λ, which isn't calculated. Correlations that make electrons heavier are left out."], "caution": "Some of these results are doubtful; see the notes after them.", "structure": {"cell": {"a": 9.639, "b": 2.907, "c": 7.122, "beta": 119.21}, "sites": [["Ag", "4i", 0.1991, 0, 0.7986], ["Au", "2a", 0, 0, 0], ["Au", "4i", 0.401, 0, 0.6024]], "relaxed_in": "r²SCAN", "starting_structure": "a calculated one from the Alexandria database"}, "values": {"plasma_frequency_eV": 8.12, "rms_fermi_velocity_1e5_m_per_s": 13.0, "resistivity_times_mean_free_path_1e-16_ohm_m2": 9.95, "lowest_plasma_frequency_eV": 7.79, "highest_plasma_frequency_eV": 8.43, "resistivity_times_mean_free_path_along_best_axis_1e-16_ohm_m2": 9.03, "resistivity_times_mean_free_path_along_worst_axis_1e-16_ohm_m2": 10.9}, "ground_state": {"method": "r²SCAN", "program": "our DFT code", "energy_above_hull_meV_per_atom": 10, "magnetic_order": "none"}, "repeats": [{"of": "a sum over the Fermi surface", "report": ["Fermi surface at 300 K, on the structure that our DFT code relaxed, by BoltzTraP2 on VASP's bands in r²SCAN without spin–orbit coupling.", "The plasma frequency is 8.46 eV along b, 8.14 at 6° from [10−1] and 7.80 at 13° from [101], with a root mean square of 8.14. The root-mean-square velocity is 13.1 × 10⁵ m/s. On its own k-mesh and at 300 K, this sum has 0.26 states per eV and atom at the Fermi level.", "With one mean free path for all electrons, the resistivity times that path is 9.01 × 10⁻¹⁶ Ω m² along b, 10.1 at 6° from [10−1] and 10.9 at 14° from [101], with a harmonic mean of 9.94.", "Each run chooses its own uniform k-mesh, which here has 55,506 points, so part of any difference from another run may be the mesh's."], "run_times": {"this_calculation": ["BoltzTraP2, band interpolation and Boltzmann transport, 3 runs (5 atoms, 5 bands): from 8 s (242 irreducible k-points) to 15 s (1,667 irreducible k-points) on 4 vCPUs (AMD EPYC), summing to 37 s.", "BoltzTraP2, band interpolation and Boltzmann transport, 2 runs (5 atoms, 5 bands): 57 s (4,912 irreducible k-points) and 10 min (14,080 irreducible k-points) on 32 vCPUs (Intel Xeon)."]}}], "notes_on_the_results": {"notes": ["The plasma frequency is 8.43 eV along b, 8.12 at 7° from [10−1] and 7.79 at 13° from [101], with a root mean square of 8.12. On their own k-mesh, these sums have 0.26 states per eV and atom at the Fermi level.", "The resistivity times λ is 9.03 × 10⁻¹⁶ Ω m² along b, 10.1 at 6° from [10−1] and 10.9 at 13° from [101], with a harmonic mean of 9.95.", "A check of the slopes at some points suggests that the interpolation makes the plasma frequency about 4% too low.", "The remaining notes are on the crystal's structure and ground state.", "Another structure of this formula, one from OQMD in space group P4/m, lies 10 meV per atom below the crystal."]}, "run_times": {"this_property": ["Our DFT code, r²SCAN single point with band energies, 5 runs (5 atoms, 525 k-points): from 18 s to 30 s (both of those: bands at 320 k-points) on 4 vCPUs (Intel Xeon), summing to 2.1 min.", "Our DFT code, r²SCAN single point with band energies, 18 runs (5 atoms, 525 k-points): from 5 s (bands at 637 k-points) to 24 s (bands at 1,280 k-points) on 16 vCPUs, summing to 2.9 min.", "BoltzTraP2, band interpolation and Boltzmann transport, 3 runs (5 atoms, 5 bands): from 7 s (242 irreducible k-points) to 16 s (1,667 irreducible k-points) on 4 vCPUs (AMD EPYC), summing to 32 s.", "BoltzTraP2, band interpolation and Boltzmann transport, 2 runs (5 atoms, 5 bands): 52 s (4,912 irreducible k-points) and 11 min (14,080 irreducible k-points) on 32 vCPUs.", "Together these used 7.3 vCPU-hours."]}}